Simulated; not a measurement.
{"material": "R-3m PtCoO₂(01-12) on P-6m2 NbN(10-10)", "family": "joints between two conductors", "design": {"substrate": "NbN P-6m2", "film": "PtCoO2", "fit": 1}, "method": "One abrupt interface between two stoichiometric slabs in vacuum, at 0 K, with the film strained to the substrate. Indices are on the axes of each space group's standard setting. Each crystal was relaxed beforehand in r²SCAN+rVV10 in VASP. The learned potential PET-MAD ranked its faces and endings, and with D3 chose the arrangement, and but for magnetic metals and some other magnets set the film's thinning and inner displacements and each slab's far face, which DFT holds as they are. r²SCAN+rVV10 in our DFT code (PAW, 480 eV, dipole correction) relaxed up to 6 Å on each side of the interface, and the same atoms of each slab alone, for up to three pairs of endings. The values are those of the pair with the highest work of separation less the cost of its two cuts, which is the potential's less what the bare slabs gain in DFT.", "check_against_measurements": {"summary": "The works were compared with published values for 30 pairs. The 6 pairs of solid elements, whose values rest on estimated surface energies, were 0.27 J/m² off (root mean square), but the 24 of a metal on a carbide, nitride or boride, mostly measured as liquid drops and then raised by 28% (the median by which the solid metals' calculated surface energies exceed their liquids' measured surface tensions), were 1.3 J/m² too high on average, and their differences hardly beat predicting none (1.15 against 1.26 J/m²). The work functions of 41 faces, nearly all of elements, were 0.31 eV off, and 0.11 eV too low on average. Works between other compounds, and the distance, are unchecked. About a fifth of the library was added after this comparison: most of its magnets, ordered alloys and semimetals, every crystal of over 24 atoms, and those with Pr, Nd or a noble gas.", "properties": {"work of separation": {"bar": "missed, with an error in a change of 1.18 J/m², against a bar of 0.45 and 1.44 for predicting no change", "least_change_taken_as_resolved": "1.45 J/m²"}, "contact potential": {"bar": "missed, with an error in a change of 0.41 eV, against a bar of 0.30 and 0.82 for predicting no change", "least_change_taken_as_resolved": "0.45 eV"}}}, "warnings": ["Nothing tests how far the two crystals would react in time, or whether this interface could be grown. Other faces, endings or oxygen contents can give very different values."], "substrate": {"formula": "NbN", "space_group": "P-6m2", "lattice_lengths_A": [2.948, 2.948, 2.873], "face": "(10-10)", "cells_in_the_ending": 1, "outer_planes_before_relaxing": "N, Nb at 0.9 Å, N at 2.6 Å", "on_the_relaxed_bare_face": "each element's outermost atom lies at a depth of 0.0 Å for N and 0.6 Å for Nb", "bare_work_function_eV": 5.64}, "film": {"formula": "PtCoO2", "space_group": "R-3m", "lattice_lengths_A": [2.815, 2.815, 17.819], "face": "(01-12)", "cells_in_the_ending": 1, "outer_planes_before_relaxing": "O, PtCo at 0.5 Å, O at 1.1 Å, O at 2.4 Å", "on_the_relaxed_bare_face": "each element's outermost atom lies at a depth of 0.0 Å for O, 0.6 Å for Co and 0.6 Å for Pt", "note": "The lattice lengths are the unstrained crystal's, and the bare levels the strained film's.", "bare_work_function_eV": 5.22}, "fit": "1 cell of PtCoO₂(01-12) on 2 of NbN(10-10), with [2-1-10] along [0001], in 16.9 Å² and 40 atoms; the film is strained by +2.0% and −4.3% in the plane and +1.6% along its normal", "values": {"work_of_separation_J_per_m2": 2.57, "shortest_distance_across_A": 1.98, "contact_potential_eV": -0.42}, "standard_errors": {}, "definitions": {"work_of_separation_J_per_m2": "The energy to part the interface into two relaxed slabs, with the film still strained.", "shortest_distance_across_A": "The shortest distance between an atom of the substrate and one of the film.", "contact_potential_eV": "The film's work function less the substrate's, on the bare faces that join."}, "search": ["the learned potential PET-MAD, with D3's dispersion, relaxed 32 placings, and has a work of separation of 2.51 J/m² for this one", "NbN ends, before relaxing and in one cell of its face, in N, Nb at 0.9 Å, N at 2.6 Å", "PtCoO₂ ends, before relaxing and in one cell of its face, in O, PtCo at 0.5 Å, O at 1.1 Å, O at 2.4 Å"], "other_endings": [], "bonding": "shortest distance across 1.98 Å (Co–N, the film's atom first); contacts within 1.17 times their covalent radii and 0.7 Å of both atoms' shortest: Co–N 5.9 per nm² at 1.98 Å, O–Nb 5.9 per nm² at 2.15 Å, Pt–Nb 5.9 per nm² at 3.08 Å", "structure": {"cell_A": [[2.873, 0.0, 0.0], [0.0, 5.896, 0.0], [0.0, 0.0, 36.0]], "symbols": "Nb N Nb N Nb N Nb N Nb N Nb N Nb N Nb N Nb N Nb N O Co Pt O O Co Pt O O Co Pt O O Co Pt O O Co Pt O", "substrate_atoms": 20, "positions_from_the_learned_potential_A": [[2.87, 2.95, 6.51], [1.43, 1.47, 7.35], [2.87, 1.47, 9.03], [1.43, 5.9, 9.89], [0.0, 2.95, 11.6], [1.44, 1.47, 12.45], [0.0, 1.47, 14.16], [1.44, 5.89, 14.98], [0.0, 0.03, 16.72], [1.44, 1.43, 17.34], [2.87, 5.89, 6.51], [1.43, 4.42, 7.35], [2.87, 4.42, 9.03], [1.43, 2.95, 9.89], [0.0, 5.9, 11.6], [1.44, 4.42, 12.45], [0.0, 4.42, 14.16], [1.44, 2.96, 15.01], [0.0, 2.95, 16.78], [1.44, 4.49, 17.47], [0.01, 1.3, 29.49], [1.44, 0.28, 28.92], [0.0, 3.13, 28.86], [0.01, 5.04, 28.38], [1.44, 0.76, 27.12], [0.01, 5.58, 26.57], [1.44, 2.64, 26.53], [1.44, 4.52, 25.99], [0.01, 0.24, 24.75], [1.44, 5.07, 24.19], [0.01, 2.12, 24.19], [0.01, 3.99, 23.62], [1.44, 5.63, 22.4], [0.01, 4.55, 21.82], [1.44, 1.62, 21.86], [1.44, 3.5, 21.25], [0.01, 5.11, 20.02], [1.44, 4.06, 19.4], [0.01, 1.12, 19.58], [0.0, 2.98, 18.92]], "relaxed_positions_A": [[2.87, 2.95, 6.51], [1.43, 1.47, 7.35], [2.87, 1.47, 9.03], [1.43, 5.9, 9.89], [0.0, 2.95, 11.6], [1.44, 1.47, 12.45], [0.0, 1.47, 14.16], [1.44, 5.89, 14.99], [0.0, 0.02, 16.71], [1.44, 1.43, 17.29], [2.87, 5.89, 6.51], [1.43, 4.42, 7.35], [2.87, 4.42, 9.03], [1.43, 2.95, 9.89], [0.0, 5.9, 11.6], [1.44, 4.42, 12.45], [0.0, 4.41, 14.16], [1.44, 2.96, 15.02], [0.0, 2.96, 16.77], [1.44, 4.48, 17.45], [0.0, 1.33, 29.51], [1.44, 0.32, 28.93], [0.0, 3.16, 28.87], [0.0, 5.08, 28.4], [1.44, 0.79, 27.14], [0.0, 5.62, 26.58], [1.44, 2.67, 26.54], [1.44, 4.55, 26.0], [0.0, 0.28, 24.77], [1.44, 5.1, 24.21], [0.0, 2.15, 24.21], [0.0, 4.03, 23.64], [1.44, 5.65, 22.41], [0.0, 4.57, 21.82], [1.44, 1.64, 21.88], [1.44, 3.51, 21.25], [0.0, 5.12, 20.03], [1.44, 4.07, 19.39], [0.0, 1.13, 19.59], [0.0, 2.98, 18.92]], "largest_force_eV_per_A": 0.016}, "run_times": ["structure search with the learned potential PET-MAD and D3 (40 atoms): 93 s on 16 vCPUs (AMD EPYC).", "r²SCAN+rVV10 relaxation of a slab in our DFT code, 3 runs (20 to 40 atoms): 25 to 87 s each on 16 vCPUs (AMD EPYC).", "r²SCAN+rVV10 single point of a slab in our DFT code, 3 runs (20 to 40 atoms): 10 to 125 s each on 16 vCPUs (AMD EPYC, Intel Xeon)."]}